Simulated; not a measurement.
{"formula": "ScMgZr2", "space_group": "Pmm2", "property": "relaxed structure and formation energy", "method": {"name": "r²SCAN", "program": "dft", "known_error": "On alloys and other crystals with few anions or none in our tests, it missed measured formation enthalpies by 0.05 eV per atom and volumes by 1.5% on average. Its competing phases and elements may have used any of our builds. Put on one zero, their energies agreed within 0.13 meV per atom in nine of ten, but about one magnetic run in fifty ended in another state."}, "notes": ["A learned potential took the relaxation's first steps, and DFT finished it. No distortion of lower symmetry was looked for, except any that an order of spins or orbitals brings, so the crystal may be unstable against one.", "The hull is built from a list of measured and predicted phases of these elements, in the same method. Most of those were relaxed by a learned potential and then loosely by DFT, which in a few left the potential's cell as it was.", "In our tests the cohesive energies of 22 transition metals missed by 0.4 eV per atom on average, and a compound carries its elements' errors in proportion.", "The states at the Fermi level are averaged over about 0.1 eV.", "A label such as Zr1 counts that element's sites, in the structure's order.", "The formation energy is relative to hcp Sc (ferromagnetic in r²SCAN, unlike the real metal; the moments lower that metal by about 40 meV per Sc atom), hcp Mg and ω-Zr (lower in r²SCAN than its usual form).", "Our list of phases has no other structure of this formula, so none was compared."], "structure": {"cell": {"a": 3.24, "b": 4.419, "c": 6.537}, "sites": [["Sc", "1a", 0, 0, 0], ["Mg", "1d", 0.5, 0.5, 0.2582], ["Zr", "1a", 0, 0, 0.5236], ["Zr", "1d", 0.5, 0.5, 0.7448]], "relaxed_in": "r²SCAN", "before_relaxation": {"source": "a calculated one from the Alexandria database", "space_group": "Pmm2", "cell": {"a": 3.233, "b": 4.404, "c": 6.53}, "sites": [["Sc", "1a", 0, 0, 0], ["Mg", "1d", 0.5, 0.5, 0.2583], ["Zr", "1a", 0, 0, 0.5218], ["Zr", "1d", 0.5, 0.5, 0.7488]]}}, "values": {"formation_energy_eV_per_atom": 0.041, "energy_above_hull_meV_per_atom": 78, "cohesive_energy_eV_per_atom": 4.24, "band_gap_eV": 0.0, "states_at_fermi_level_per_eV_per_atom": 0.79, "unenhanced_sommerfeld_coefficient_mJ_per_K2_per_mol_of_atoms": 1.86, "density_g_per_cm3": 4.47, "volume_Å3_per_atom": 23.4, "magnetic_order": "none", "dimensions_of_bonding": 3, "is_polar": true, "nearest_neighbours_Å": {"Zr–Zr": 3.1, "Sc–Zr": 3.11, "Mg–Zr": 3.18}, "neighbours": {"Sc": "6 Zr (1 at 3.11, 4 at 3.21 and 1 at 3.42 Å), 4 Mg at 3.22 Å and 2 Sc at 3.24 Å [cuboctahedron]", "Mg": "6 Zr (1 at 3.18, 4 at 3.24 and 1 at 3.36 Å), 4 Sc at 3.22 Å and 2 Mg at 3.24 Å [cuboctahedron]", "Zr1": "6 Zr (4 at 3.10 and 2 at 3.24 Å), 2 Sc at 3.11 and 3.42 Å and 4 Mg at 3.24 Å [cuboctahedron]", "Zr2": "6 Zr (4 at 3.10 and 2 at 3.24 Å), 2 Mg at 3.18 and 3.36 Å and 4 Sc at 3.21 Å [cuboctahedron]"}, "lowest_mixture_of_other_formulas": [{"formula": "ScZr8", "space_group": "P6/mmm", "share_of_atoms": 0.391, "formation_energy_eV_per_atom": -0.02, "structure_is_by_analogy": true}, {"formula": "ScMg2Zr", "space_group": "P4mm", "share_of_atoms": 0.391, "formation_energy_eV_per_atom": -0.057, "structure_is_from": "Alexandria"}, {"formula": "Sc2MgZr", "space_group": "P4/mmm", "share_of_atoms": 0.217, "formation_energy_eV_per_atom": -0.032, "structure_is_from": "OQMD"}], "energy_above_that_mixture_meV_per_atom": 78}, "notes_on_the_results": {"notes": ["No lower state came from starting with parallel or opposed spins."]}, "run_times": {"relaxation_and_ground_state": ["The learned potential PET-MAD, first guess at the structure, which DFT may not use (4 atoms): 10 s on 4 vCPUs (AMD EPYC).", "r²SCAN single point, 18 runs: from 9 s (4 atoms, 320 k-points, light settings) to 65 s (4 atoms, 108 k-points, spin-polarised) on 4 vCPUs (Intel Xeon), summing to 8.6 min.", "r²SCAN relaxation (4 atoms, 384 k-points, 6 steps): 24 s on 4 vCPUs (Intel Xeon).", "r²SCAN relaxation (4 atoms, 2,310 k-points, 5 steps): 11 s on 16 vCPUs (AMD EPYC).", "r²SCAN single point with band energies (4 atoms, 480 k-points, bands at 390 k-points): 22 s on 4 vCPUs (Intel Xeon).", "Together these used 41 vCPU-minutes."]}}